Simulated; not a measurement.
{"formula": "NiSe2", "space_group": "Pa-3", "property": "sound speeds, the Debye temperature, and rough estimates of the thermal conductivity", "method": {"name": "Christoffel's equation for sound, starting from the crystal as relaxed in BLYP", "program": "dft", "run_in": "BLYP", "by_quantity": ["Debye temperature, longitudinal speed of sound, transverse speed of sound: BLYP, from the elastic constants"], "in_general": "The elastic constants, from strained cells in the ground state's own method, give the speeds and the Debye temperature. Cahill's model gives the conductivity of a glass, and Slack's formula a rough one for the crystal, with no scattering calculated and the anharmonicity guessed from Poisson's ratio. In our test on 51 measured crystals, with r²SCAN's elastic constants, Slack's was typically off by a factor of 2.6, either way. The ground state's own program gives the stresses. Our own scripts fit the elastic constants to them, and apply the published formulas.", "as_run": ["These figures are from a single magnetic domain's constants, so the speeds along each axis depend on which domain that is."], "caveats": ["The ground state's runs didn't search the filling of the open d or f shell, so a state of lower energy, perhaps with a gap, may have been missed."]}, "structure": {"cell": {"a": 6.141}, "sites": [["Ni", "4a", 0, 0, 0], ["Se", "8c", 0.3833, 0.3833, 0.3833]], "relaxed_in": "BLYP", "starting_structure": "a measured one from the Crystallography Open Database"}, "values": {"longitudinal_sound_speed_of_a_polycrystal_in_km/s": 3.89, "shear_sound_speed_of_a_polycrystal_in_km/s": 2.09, "Debye_mean_of_the_sound_speeds_in_km/s": 2.31, "highest_sound_speed_in_any_direction_in_km/s": 4.17, "lowest_sound_speed_in_any_direction_in_km/s": 1.57, "acoustic_impedance_of_a_polycrystal_in_MRayl": 24.2, "Debye_temperature_from_the_elastic_constants_in_K": 257, "least_lattice_thermal_conductivity_at_300_K_by_Cahill's_model_in_W/(m_K)": 0.59, "lattice_thermal_conductivity_at_300_K_by_Slack's_formula_in_W/(m_K)": null}, "notes_on_the_results": {"notes": ["Sound, from the elastic constants by the DFT code's BLYP: in a polycrystal 3.89 km/s lengthwise and 2.09 in shear, from a bulk modulus of 57.8 GPa, a shear modulus of 27.1 GPa and a density of 6.21 g/cm³. Its acoustic impedance is 24.2 MRayl.", "The three waves' speeds in km/s are 4.00, 2.41 and 2.31 along a; 3.17, 2.35 and 2.31 along b; 4.03, 2.41 and 2.35 along c. Over all directions they range from 1.57 to 4.17.", "Debye temperature: 257 K, from a mean speed of 2.31 km/s, which is over the single crystal's directions and weights the slowest waves most.", "Cahill's model gives 0.59 W/(m K) at 300 K for the conductivity that its lattice would have as a glass, which is roughly the least that it could have.", "In BLYP it is a metal, whose electrons carry and scatter heat, so Slack's estimate is left out.", "Its magnetic order has less symmetry than the crystal. These figures are from a single magnetic domain's constants, so the speeds along each axis depend on which domain that is."]}, "run_times": {"this_calculation": ["BLYP relaxation in a fixed cell for the elastic constants, 8 runs (12 atoms, 10×10×10 k-mesh, spin-polarised): from 2.9 min (2 steps) to 14 min (4 steps) on 16 vCPUs, summing to 63 min."]}}